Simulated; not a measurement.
{"formula": "ScOF", "space_group": "P2_1/c", "property": "lattice thermal conductivity", "of": {"temperature_K": 300}, "method": {"name": "the phonons' Boltzmann equation with three-phonon, four-phonon and isotope scattering, and wave-like tunnelling between branches, on forces from r²SCAN", "program": "The DFT code, phono3py 4.13 and FourPhonon 1.3, with our own scripts for the force constants", "known_error": "In our test of r²SCAN near 300 K on 44 crystals that are bonded in three dimensions, it lay typically 13% above single crystals' measured values and 50% above polycrystals', and one in ten was off by a factor of 2."}, "notes": ["The crystal is taken as perfectly ordered, and any mixing of its elements on one kind of site, as in a solid solution, would usually lower the conductivity, and greatly if their masses differ widely.", "The conductivity is a mean over directions, for the perfect lattice as it is at 0 K, whether or not that survives to this temperature.", "The force constants were fitted to the forces in 118 randomly displaced supercells, with Born charges found by perturbation theory with r²SCAN.", "The strongest bonds set the cubic forces' share, which says little of a loosely held atom.", "The carriers' medians are weighted by the heat that each mode carries, and that of the free path needn't be the product of the other two. These medians follow whichever modes still carry the heat, so more scattering can raise them.", "Branches are counted from the lowest at each wavevector.", "The phonons' mesh has 729 wavevectors, and a listed mode's share of the heat is that of all its equivalent wavevectors together. The modes nearest Γ also stand for the longer waves that the mesh misses, so their shares, and those of the lowest frequencies, depend on the mesh.", "Tunnelling between branches is in the conductivity, and is left out of the shares of the heat and of the medians.", "The grains' walls are taken to scatter every phonon. The values by axis within one grain have the bulk crystal's tunnelling.", "Wavevectors q are in the reciprocal axes of the conventional cell.", "The remaining notes are on the crystal's structure and ground state.", "The gap in r²SCAN is typically 20 to 30% too narrow, by our tests."], "caution": "The crystal's structure or ground state is in some doubt; see the notes after the results.", "structure": {"cell": {"a": 5.167, "b": 5.146, "c": 5.236, "beta": 99.79}, "sites": [["Sc", "4e", 0.1918, 0.0275, 0.2876], ["O", "4e", 0.0441, 0.7462, 0.5123], ["F", "4e", 0.4424, 0.1724, 0.6598]], "relaxed_in": "r²SCAN", "starting_structure": "a calculated one from the Materials Project"}, "values": {"conductivity_W_per_m_K": 8.0, "conductivity_by_axis_W_per_m_K": {"a": 6.5, "b": 8.2, "c": 9.2}, "principal_conductivities_W_per_m_K": [6.5, 8.2, 9.4], "isotopically_pure_conductivity_W_per_m_K": 8.0, "conductivity_in_100_nm_grains_W_per_m_K": 6.5, "conductivity_by_axis_within_one_100_nm_grain_W_per_m_K": {"a": 5.0, "b": 6.9, "c": 7.7}, "frequency_below_which_heat_is_carried_in_100_nm_grains_cm-1": {"50%": 141, "90%": 420}, "percent_of_heat_by_the_lowest_three_branches_in_100_nm_grains": 48, "lattice_thermal_diffusivity_mm2_per_s": 2.8, "isochoric_heat_capacity_MJ_per_m3_K": 2.83, "heat_carriers": {"median_free_path_nm": 10, "median_speed_km_per_s": 3.7, "median_lifetime_ps": 2.8, "percent_of_heat_capacity_that_carries_half_the_heat": 2.8}, "frequency_below_which_heat_is_carried_cm-1": {"50%": 125, "90%": 389}, "percent_of_heat_by_frequency_cm-1": {"0 to 50": 14, "50 to 100": 27, "100 to 150": 21, "150 to 200": 12, "200 to 250": 7, "250 to 300": 3, "300 to 350": 4, "350 to 400": 3, "400 to 450": 2, "450 to 500": 3, "over 500": 4}, "percent_of_heat_by_branch": {"1": 17, "2": 23, "3": 16, "4": 10, "5": 3, "6": 4, "7 to 36": 27}, "modes_that_carry_the_most_heat": [{"branch": 3, "at": "q = (1/9, 0, 0)", "equivalent_wavevectors": 2, "frequency_cm-1": 59, "speed_km_per_s": 7.9, "lifetime_ps": 16, "percent_of_heat": 2.0}, {"branch": 3, "at": "q = (0, 0, 1/9)", "equivalent_wavevectors": 2, "frequency_cm-1": 60, "speed_km_per_s": 7.5, "lifetime_ps": 15, "percent_of_heat": 1.7}, {"branch": 1, "at": "q = (0, 0, 1/9)", "equivalent_wavevectors": 2, "frequency_cm-1": 26, "speed_km_per_s": 5.0, "lifetime_ps": 34, "percent_of_heat": 1.7}, {"branch": 2, "at": "q = (1/9, 0, −1/9)", "equivalent_wavevectors": 2, "frequency_cm-1": 44, "speed_km_per_s": 5.9, "lifetime_ps": 24, "percent_of_heat": 1.6}, {"branch": 2, "at": "q = (1/9, 1/9, 0)", "equivalent_wavevectors": 4, "frequency_cm-1": 49, "speed_km_per_s": 4.6, "lifetime_ps": 20, "percent_of_heat": 1.5}, {"branch": 3, "at": "q = (0, 1/9, 1/9)", "equivalent_wavevectors": 4, "frequency_cm-1": 82, "speed_km_per_s": 7.6, "lifetime_ps": 7.4, "percent_of_heat": 1.5}, {"branch": 3, "at": "q = (0, 1/9, 0)", "equivalent_wavevectors": 2, "frequency_cm-1": 62, "speed_km_per_s": 7.9, "lifetime_ps": 11, "percent_of_heat": 1.4}, {"branch": 2, "at": "q = (0, 1/9, 1/9)", "equivalent_wavevectors": 4, "frequency_cm-1": 50, "speed_km_per_s": 4.6, "lifetime_ps": 19, "percent_of_heat": 1.4}], "heat_capacity_weighted_anharmonic_linewidth_percent_of_frequency": 1.9, "cubic_forces_at_classical_thermal_displacements_percent_of_harmonic": 13, "four_phonon_percent_of_heat_carrying_phonons_scattering": 8, "tunnelling_percent_of_conductivity": 7}, "ground_state": {"method": "r²SCAN", "program": "dft", "energy_above_hull_meV_per_atom": 0, "magnetic_order": "none"}, "notes_on_the_results": {"notes": ["The direction of the lowest principal value lies 7° from a.", "The conductivity would be 8% higher without four-phonon scattering, and unchanged in the relaxation-time approximation.", "Our own correction for the longest sound waves, which phono3py's mesh samples poorly, gives 9% of the conductivity.", "Tunnelling isn't calculated again for the mean values without four-phonon scattering, with one isotope of each element and in grains, but is held at 0.56 W/(m K).", "By the fitted force constants, the lowest optical mode at Γ is 86 cm⁻¹, with 99% of its kinetic energy on F; and the lowest mode of the waves that double the cell, at q = (1/2, 0, 0), is 81 cm⁻¹, moving the atoms mostly along c, with 51% of its kinetic energy on Sc, 27% on F and 22% on O.", "A separate calculation of its harmonic spectrum, by frozen waves, found no imaginary mode at its own wavevectors.", "The remaining notes are on the crystal's structure and ground state.", "Learned potentials relaxed some other structures of this formula and put them higher, and DFT didn't calculate them, so one may still be lower."]}, "run_times": {"this_property": ["Drawing of randomly displaced supercells: 2 s on 4 vCPUs (AMD EPYC).", "r²SCAN single point, 83 runs: from 8 s (36 atoms, 2×2×2 k-mesh) to 98 s (60 atoms, 6 k-points) on 4 vCPUs, summing to 29 min.", "r²SCAN single point, 39 runs: from 6 s (60 atoms, 2×2×2 k-mesh) to 15 s (48 atoms, 12 k-points) on 16 vCPUs, summing to 6.2 min.", "r²SCAN DFPT permittivity and Born charges with their ground state (12 atoms, 72 k-points, further k-points of its own for the field's response): 10 s on 16 vCPUs (Intel Xeon).", "phono3py and FourPhonon, phonon Boltzmann transport with three-phonon scattering and randomly sampled four-phonon processes, after a fit of force constants to given forces (12 atoms, 729 three-phonon q-points): 7.3 min on 16 vCPUs (AMD EPYC).", "Together these used 5.6 vCPU-hours."]}}